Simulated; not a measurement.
{"material": "amorphous Al₀.₇Ga₀.₃O₁.₀₉N₀.₂₇ on InAs", "family": "amorphous insulators on silicon, germanium and other cubic channels", "design": {"channel": "InAs", "host": "Al", "guest": "Ga", "share": 0.3, "nitrogen": 0.2}, "what": "one periodic stack of amorphous Al₀.₇Ga₀.₃O₁.₀₉N₀.₂₇ and InAs(001), with two interfaces", "formula": "Al56Ga24In48As40N24O96", "method": "A stack is periodic, with two abrupt interfaces on InAs(001), and has no native oxide, interlayer, hydrogen or fixed charge. Both of the channel's faces end in In. The insulator has just enough extra anions to take the electrons of the faces' cut bonds. The insulator was melted and quenched between the faces by the learned potential PET-MAD, with every mass set to 25 u, under restraints that keep the channel whole, its back bonds free of anions, the anions apart and the film unpolarised. Then r²SCAN relaxed it for up to about eight steps at one k-point, with the channel's inner planes held, and lined up the two sides by the potentials at their atoms. The insulator's edges are medians over 6 cells of the glass alone, which PET-MAD quenched and r²SCAN relaxed. They are from PBE0 with 1/ε∞ of exact exchange, in one snapshot of PET-MAD's zero-point and 300 K vibrations. The channel's edges are HSE06's at r²SCAN's lattice, with the valence edge raised as spin–orbit coupling raises r²SCAN's. The code is our DFT code, but for the channel's lattice and spin–orbit shift and the glass's ε∞, which are VASP's.", "check_against_measurements": {"summary": "This method failed its check, against internal photoemission from one group on 12 channels and photoemission from seven groups on silicon. Between channels, a change in the insulator's conduction edge over the channel's valence edge was 0.68 eV off (root mean square), where 0.5 was allowed and predicting no change gives 0.70. A change of insulator was 0.69 eV off for electrons, against 0.64, and 0.87 for holes, against 0.92. Without silica, both were about twice as far off as predicting no change. Against internal photoemission, the conduction edges of insulators other than silica lay 0.5 eV too low on silicon, on average, and 0.5 eV too high on germanium. Barriers for holes were 0.7 eV too high on average, and Al₂O₃'s and HfO₂'s on silicon 0.9 to 2.3 eV too high. Nine of the alloy channels weren't compared, SiGe among them. The channel's gap, which the barrier for electrons subtracts, is unchecked, as are the density, the permittivity and the bonds.", "properties": {}}, "caveats": ["The potential feels no long-range field, and it sets where the ions near the interface end up, and so the interface's dipole. Melting eight pairs again in r²SCAN moved their mean barriers by up to 0.7 eV, and the standard errors leave that out.", "A stack has a gap if r²SCAN gives it over 0.3 eV at its one k-point. The others are averaged in, and the mean is unsound if they are the majority.", "By our own rule, a cell is partly crystallised if its cations' strongest Bragg peak is over half a perfect crystal's. Glassy ones have 0.15 to 0.4 of it, and some lie between.", "The hybrid's gaps of these glasses can miss those of real films by about 2 eV either way. Silica's is 9.9 eV against a measured 8.9 (Afanas'ev and Stesmans, 2000)."], "against_photoemission": "This very pair wasn't compared. In the check's Al₂O₃ on InAs, the insulator's conduction edge over the channel's valence edge is 0.26 eV above one group's measured value, and the barrier for holes is 0.80 eV above what follows from that group's gap of the insulator. Nitrogen moves the valence edge, and this design may miss by another amount.", "this_stack": {"electron_barrier_ev": 1.922, "hole_barrier_ev": 2.772, "r2scan_gap_at_one_k_point_ev": 1.072}, "mean_of_all_stacks": {"electron_barrier_ev": 2.385, "hole_barrier_ev": 2.309, "percent_with_a_gap": 100.0}, "partly_crystallised": false, "strongest_bragg_peak_of_the_cations": 0.14, "mean_atom_of_the_channel_faces": {"bonds_to_insulator_anions": 2.25, "bonds_to_insulator_cations": 0.5, "bonds_along_the_face": 0.0, "share_with_under_four_bonds": 0.0}, "largest_force_left_ev_angstrom": 0.027, "quench_ps": 13.8, "structure_from_learned_potential": {"lattice_angstrom": [[12.219, 0.0, 0.0], [0.0, 12.219, 0.0], [0.0, 0.0, 33.999]], "sites_fractional": [["In", 0.005, 0.9922, 0.4354], ["In", 0.2284, 0.228, 0.4623], ["In", 0.0279, 0.5273, 0.442], ["In", 0.2616, 0.7623, 0.4532], ["In", 0.4892, 0.9981, 0.4312], ["In", 0.8005, 0.2543, 0.4576], ["In", 0.5302, 0.509, 0.4471], ["In", 0.7242, 0.7387, 0.452], ["As", 0.1348, 0.3703, 0.408], ["As", 0.3622, 0.1469, 0.4046], ["As", 0.1392, 0.8653, 0.4002], ["As", 0.3785, 0.6231, 0.4075], ["As", 0.6451, 0.3652, 0.4073], ["As", 0.8736, 0.1291, 0.4006], ["As", 0.631, 0.8689, 0.4002], ["As", 0.8689, 0.6321, 0.4062], ["In", 0.005, 0.2557, 0.3597], ["In", 0.2526, 0.0053, 0.3587], ["In", 0.9989, 0.7498, 0.3589], ["In", 0.254, 0.5005, 0.3609], ["In", 0.5065, 0.2602, 0.3604], ["In", 0.7511, 0.0024, 0.3575], ["In", 0.4951, 0.7437, 0.3587], ["In", 0.7503, 0.499, 0.3598], ["As", 0.125, 0.125, 0.3145], ["As", 0.375, 0.375, 0.3145], ["As", 0.125, 0.625, 0.3145], ["As", 0.375, 0.875, 0.3145], ["As", 0.625, 0.125, 0.3145], ["As", 0.875, 0.375, 0.3145], ["As", 0.625, 0.625, 0.3145], ["As", 0.875, 0.875, 0.3145], ["In", 0.0, 0.0, 0.2695], ["In", 0.25, 0.25, 0.2695], ["In", 0.0, 0.5, 0.2695], ["In", 0.25, 0.75, 0.2695], ["In", 0.5, 0.0, 0.2695], ["In", 0.75, 0.25, 0.2695], ["In", 0.5, 0.5, 0.2695], ["In", 0.75, 0.75, 0.2695], ["As", 0.125, 0.375, 0.2246], ["As", 0.375, 0.125, 0.2246], ["As", 0.125, 0.875, 0.2246], ["As", 0.375, 0.625, 0.2246], ["As", 0.625, 0.375, 0.2246], ["As", 0.875, 0.125, 0.2246], ["As", 0.625, 0.875, 0.2246], ["As", 0.875, 0.625, 0.2246], ["In", 0.0, 0.25, 0.1797], ["In", 0.25, 0.0, 0.1797], ["In", 0.0, 0.75, 0.1797], ["In", 0.25, 0.5, 0.1797], ["In", 0.5, 0.25, 0.1797], ["In", 0.75, 0.0, 0.1797], ["In", 0.5, 0.75, 0.1797], ["In", 0.75, 0.5, 0.1797], ["As", 0.125, 0.125, 0.1348], ["As", 0.375, 0.375, 0.1348], ["As", 0.125, 0.625, 0.1348], ["As", 0.375, 0.875, 0.1348], ["As", 0.625, 0.125, 0.1348], ["As", 0.875, 0.375, 0.1348], ["As", 0.625, 0.625, 0.1348], ["As", 0.875, 0.875, 0.1348], ["In", 0.9927, 0.0117, 0.0881], ["In", 0.2374, 0.2566, 0.0882], ["In", 0.9953, 0.5051, 0.0918], ["In", 0.2469, 0.7585, 0.0893], ["In", 0.4918, 0.0071, 0.0898], ["In", 0.7342, 0.2645, 0.0893], ["In", 0.5021, 0.4974, 0.092], ["In", 0.739, 0.7647, 0.087], ["As", 0.1286, 0.4035, 0.0438], ["As", 0.3698, 0.1356, 0.0417], ["As", 0.1282, 0.8932, 0.0438], ["As", 0.3953, 0.639, 0.0521], ["As", 0.6069, 0.3854, 0.0372], ["As", 0.8689, 0.155, 0.0446], ["As", 0.5936, 0.8772, 0.0408], ["As", 0.8772, 0.6356, 0.0475], ["In", 0.967, 0.3192, 0.0041], ["In", 0.2703, 0.9924, 0.9947], ["In", 0.0281, 0.7337, 0.0056], ["In", 0.2722, 0.55, 0.9998], ["In", 0.4353, 0.2967, 0.9933], ["In", 0.728, 0.0188, 0.0119], ["In", 0.5178, 0.703, 0.9901], ["In", 0.7411, 0.5309, 0.0014], ["Ga", 0.8486, 0.8887, 0.6344], ["Ga", 0.2509, 0.1453, 0.6406], ["O", 0.048, 0.2861, 0.846], ["Al", 0.0624, 0.998, 0.8578], ["Al", 0.0131, 0.4414, 0.6911], ["Al", 0.2576, 0.5274, 0.68], ["Al", 0.0059, 0.5203, 0.8811], ["O", 0.2324, 0.5705, 0.6333], ["O", 0.0097, 0.5258, 0.6047], ["Al", 0.0409, 0.0402, 0.59], ["Ga", 0.0931, 0.4001, 0.8086], ["N", 0.5821, 0.9352, 0.6893], ["O", 0.9824, 0.9369, 0.6206], ["O", 0.6409, 0.8065, 0.5907], ["Al", 0.7744, 0.4273, 0.599], ["Al", 0.0553, 0.6688, 0.7128], ["O", 0.3513, 0.0464, 0.8854], ["O", 0.1994, 0.6598, 0.7098], ["N", 0.289, 0.2912, 0.8962], ["Ga", 0.8166, 0.1069, 0.5415], ["Ga", 0.5069, 0.3463, 0.747], ["O", 0.7082, 0.1336, 0.7149], ["Al", 0.132, 0.6046, 0.6021], ["N", 0.3635, 0.0475, 0.6421], ["Al", 0.9003, 0.8306, 0.515], ["Ga", 0.3499, 0.4035, 0.8661], ["N", 0.5926, 0.4001, 0.7027], ["O", 0.1982, 0.9569, 0.8507], ["Al", 0.3423, 0.1635, 0.9166], ["Ga", 0.8938, 0.8214, 0.7516], ["O", 0.9887, 0.5232, 0.505], ["O", 0.1811, 0.171, 0.5214], ["O", 0.3843, 0.8878, 0.461], ["O", 0.565, 0.8668, 0.7698], ["O", 0.8322, 0.9654, 0.9184], ["Al", 0.3026, 0.0539, 0.8359], ["O", 0.7747, 0.5701, 0.7105], ["Al", 0.7463, 0.6942, 0.6867], ["Al", 0.3921, 0.4435, 0.5195], ["Al", 0.0494, 0.7726, 0.9038], ["O", 0.7368, 0.5193, 0.9046], ["N", 0.3633, 0.2995, 0.7484], ["Al", 0.875, 0.0477, 0.7966], ["O", 0.1852, 0.2065, 0.6866], ["O", 0.5265, 0.407, 0.5014], ["Al", 0.6109, 0.1979, 0.9231], ["Al", 0.8103, 0.3813, 0.9244], ["Al", 0.5965, 0.7752, 0.8578], ["N", 0.3849, 0.655, 0.9527], ["Al", 0.3027, 0.6721, 0.5398], ["Al", 0.3693, 0.3614, 0.6181], ["N", 0.401, 0.5917, 0.5131], ["O", 0.2984, 0.3954, 0.9729], ["O", 0.8358, 0.1838, 0.7778], ["O", 0.3962, 0.0199, 0.801], ["O", 0.9174, 0.9203, 0.478], ["Ga", 0.849, 0.0608, 0.7074], ["O", 0.5836, 0.92, 0.8483], ["Al", 0.2917, 0.8897, 0.8896], ["Ga", 0.5363, 0.4742, 0.5827], ["Al", 0.5341, 0.6571, 0.5219], ["O", 0.6693, 0.3325, 0.9238], ["O", 0.303, 0.8878, 0.9461], ["O", 0.5105, 0.393, 0.6275], ["O", 0.474, 0.8359, 0.6342], ["Ga", 0.297, 0.7537, 0.816], ["O", 0.6117, 0.6327, 0.4787], ["O", 0.2423, 0.4005, 0.8185], ["Al", 0.2608, 0.7427, 0.9497], ["N", 0.6694, 0.6539, 0.9677], ["O", 0.5356, 0.4981, 0.7676], ["Ga", 0.2051, 0.6242, 0.8721], ["N", 0.8884, 0.396, 0.7246], ["O", 0.776, 0.5421, 0.7932], ["N", 0.7117, 0.202, 0.5093], ["O", 0.7039, 0.1188, 0.9534], ["Al", 0.0772, 0.6348, 0.5155], ["O", 0.6232, 0.4195, 0.8418], ["Al", 0.6963, 0.6585, 0.9153], ["O", 0.3827, 0.7216, 0.7722], ["Al", 0.0396, 0.1654, 0.5091], ["Al", 0.8422, 0.8837, 0.8745], ["N", 0.834, 0.9691, 0.7518], ["N", 0.6138, 0.6791, 0.8139], ["O", 0.2945, 0.3457, 0.5065], ["O", 0.2345, 0.1679, 0.8142], ["O", 0.9696, 0.0728, 0.9594], ["O", 0.4722, 0.1953, 0.9417], ["O", 0.6347, 0.0605, 0.7926], ["O", 0.0124, 0.7539, 0.5322], ["Ga", 0.0264, 0.6607, 0.8059], ["Al", 0.5718, 0.282, 0.8324], ["O", 0.9532, 0.1698, 0.7047], ["O", 0.392, 0.8172, 0.6987], ["O", 0.584, 0.6129, 0.5722], ["O", 0.1332, 0.6446, 0.4681], ["O", 0.78, 0.4133, 0.4918], ["N", 0.1648, 0.6685, 0.9809], ["O", 0.0009, 0.7977, 0.7166], ["O", 0.9824, 0.6564, 0.8881], ["Al", 0.0158, 0.8296, 0.5814], ["Al", 0.6202, 0.4398, 0.894], ["O", 0.8717, 0.8593, 0.567], ["O", 0.7929, 0.5682, 0.6074], ["O", 0.7646, 0.7814, 0.5093], ["Al", 0.531, 0.728, 0.772], ["O", 0.0933, 0.1285, 0.6265], ["O", 0.7555, 0.7835, 0.7265], ["O", 0.1757, 0.6088, 0.5525], ["Ga", 0.6675, 0.0511, 0.8486], ["O", 0.6085, 0.274, 0.7806], ["N", 0.9036, 0.7584, 0.8022], ["O", 0.6226, 0.6734, 0.657], ["O", 0.6625, 0.3994, 0.5686], ["O", 0.8612, 0.2306, 0.9108], ["O", 0.2513, 0.7941, 0.5153], ["O", 0.8105, 0.9973, 0.8406], ["Ga", 0.7504, 0.4205, 0.6979], ["N", 0.3896, 0.9593, 0.5612], ["O", 0.8505, 0.9072, 0.0021], ["Ga", 0.4385, 0.9229, 0.5097], ["Al", 0.9269, 0.6322, 0.6293], ["Al", 0.648, 0.0635, 0.6713], ["O", 0.0704, 0.2798, 0.9395], ["O", 0.9878, 0.5809, 0.6766], ["O", 0.4858, 0.4595, 0.9054], ["N", 0.1987, 0.7603, 0.9001], ["O", 0.1531, 0.4416, 0.7057], ["O", 0.3912, 0.437, 0.5722], ["Al", 0.3315, 0.7046, 0.7223], ["Al", 0.6016, 0.3161, 0.6552], ["Al", 0.0509, 0.2063, 0.6674], ["N", 0.0672, 0.2881, 0.7697], ["O", 0.8471, 0.4077, 0.9737], ["Al", 0.8367, 0.1064, 0.9331], ["Ga", 0.776, 0.6964, 0.8216], ["Ga", 0.6602, 0.347, 0.5173], ["O", 0.9576, 0.2795, 0.4929], ["O", 0.0536, 0.1119, 0.8895], ["Ga", 0.6746, 0.9113, 0.7346], ["N", 0.1733, 0.6719, 0.8191], ["O", 0.9896, 0.8816, 0.8731], ["Al", 0.4731, 0.8282, 0.583], ["N", 0.6159, 0.1781, 0.8688], ["N", 0.6999, 0.019, 0.5535], ["O", 0.5567, 0.6842, 0.7233], ["O", 0.5913, 0.1772, 0.6503], ["Ga", 0.7159, 0.8729, 0.5515], ["Al", 0.4233, 0.9366, 0.6677], ["O", 0.386, 0.5747, 0.7037], ["O", 0.1305, 0.9257, 0.572], ["Al", 0.9902, 0.2736, 0.8922], ["O", 0.7896, 0.0126, 0.6596], ["Ga", 0.9112, 0.4015, 0.5195], ["O", 0.4306, 0.3094, 0.83], ["O", 0.5154, 0.7991, 0.5311], ["O", 0.3445, 0.5616, 0.8695], ["O", 0.0101, 0.3397, 0.6511], ["N", 0.8216, 0.7427, 0.6427], ["O", 0.1424, 0.4953, 0.8992], ["Al", 0.091, 0.1909, 0.8097], ["Al", 0.532, 0.7766, 0.6782], ["Al", 0.4403, 0.5971, 0.9079], ["O", 0.9956, 0.5935, 0.754], ["Al", 0.9357, 0.2661, 0.7476], ["O", 0.3184, 0.3915, 0.6652], ["Ga", 0.2339, 0.2786, 0.5534], ["O", 0.3368, 0.757, 0.5804], ["Al", 0.6332, 0.5263, 0.805], ["Al", 0.5221, 0.9667, 0.8025], ["O", 0.9297, 0.4099, 0.8963], ["Al", 0.3146, 0.2876, 0.7984], ["O", 0.1149, 0.3539, 0.5683], ["Al", 0.6918, 0.1669, 0.7645], ["O", 0.5567, 0.679, 0.8943], ["O", 0.887, 0.3699, 0.5741], ["Al", 0.6904, 0.6804, 0.6093], ["O", 0.2298, 0.1143, 0.9505], ["Ga", 0.2033, 0.3719, 0.9296], ["Al", 0.8637, 0.5322, 0.7518], ["O", 0.3809, 0.8205, 0.8532], ["Ga", 0.2586, 0.3216, 0.7101], ["O", 0.0043, 0.8226, 0.9497], ["N", 0.749, 0.7622, 0.8753], ["Al", 0.9203, 0.9303, 0.9602], ["N", 0.9643, 0.1041, 0.55], ["O", 0.7399, 0.3697, 0.6454], ["O", 0.083, 0.1225, 0.4613], ["O", 0.0119, 0.5144, 0.8282], ["Al", 0.6014, 0.1054, 0.5274], ["Al", 0.0919, 0.1326, 0.9387], ["O", 0.0428, 0.7189, 0.6122], ["N", 0.3119, 0.2317, 0.5988], ["Al", 0.2625, 0.8764, 0.5595], ["Ga", 0.4128, 0.1002, 0.5891], ["Al", 0.0149, 0.3844, 0.6], ["Al", 0.5243, 0.5415, 0.7165], ["O", 0.5348, 0.0284, 0.4903], ["O", 0.0144, 0.0631, 0.8126], ["O", 0.5111, 0.1714, 0.5585]]}, "structure_after_r2scan": {"lattice_angstrom": [[12.219, 0.0, 0.0], [0.0, 12.219, 0.0], [0.0, 0.0, 33.999]], "sites_fractional": [["In", 0.0054, 0.9795, 0.4368], ["In", 0.2324, 0.2114, 0.4636], ["In", 0.0289, 0.5164, 0.4422], ["In", 0.2631, 0.7521, 0.4535], ["In", 0.4901, 0.9874, 0.4328], ["In", 0.81, 0.2379, 0.4596], ["In", 0.5291, 0.4974, 0.4491], ["In", 0.7279, 0.7276, 0.4527], ["As", 0.1381, 0.3605, 0.4089], ["As", 0.3665, 0.1385, 0.4055], ["As", 0.1418, 0.8579, 0.4006], ["As", 0.3806, 0.6147, 0.4083], ["As", 0.647, 0.3575, 0.4085], ["As", 0.8777, 0.1195, 0.4009], ["As", 0.633, 0.861, 0.4012], ["As", 0.8716, 0.6244, 0.4065], ["In", 0.0042, 0.2537, 0.3602], ["In", 0.251, 0.0028, 0.3593], ["In", 0.9974, 0.7471, 0.3593], ["In", 0.2516, 0.4973, 0.3615], ["In", 0.5065, 0.2588, 0.3609], ["In", 0.7479, 0.9986, 0.358], ["In", 0.4931, 0.7404, 0.3594], ["In", 0.747, 0.495, 0.3604], ["As", 0.125, 0.125, 0.3145], ["As", 0.375, 0.375, 0.3145], ["As", 0.125, 0.625, 0.3145], ["As", 0.375, 0.875, 0.3145], ["As", 0.625, 0.125, 0.3145], ["As", 0.875, 0.375, 0.3145], ["As", 0.625, 0.625, 0.3145], ["As", 0.875, 0.875, 0.3145], ["In", 0.0, 0.0, 0.2695], ["In", 0.25, 0.25, 0.2695], ["In", 0.0, 0.5, 0.2695], ["In", 0.25, 0.75, 0.2695], ["In", 0.5, 0.0, 0.2695], ["In", 0.75, 0.25, 0.2695], ["In", 0.5, 0.5, 0.2695], ["In", 0.75, 0.75, 0.2695], ["As", 0.125, 0.375, 0.2246], ["As", 0.375, 0.125, 0.2246], ["As", 0.125, 0.875, 0.2246], ["As", 0.375, 0.625, 0.2246], ["As", 0.625, 0.375, 0.2246], ["As", 0.875, 0.125, 0.2246], ["As", 0.625, 0.875, 0.2246], ["As", 0.875, 0.625, 0.2246], ["In", 0.0, 0.25, 0.1797], ["In", 0.25, 0.0, 0.1797], ["In", 0.0, 0.75, 0.1797], ["In", 0.25, 0.5, 0.1797], ["In", 0.5, 0.25, 0.1797], ["In", 0.75, 0.0, 0.1797], ["In", 0.5, 0.75, 0.1797], ["In", 0.75, 0.5, 0.1797], ["As", 0.125, 0.125, 0.1348], ["As", 0.375, 0.375, 0.1348], ["As", 0.125, 0.625, 0.1348], ["As", 0.375, 0.875, 0.1348], ["As", 0.625, 0.125, 0.1348], ["As", 0.875, 0.375, 0.1348], ["As", 0.625, 0.625, 0.1348], ["As", 0.875, 0.875, 0.1348], ["In", 0.9956, 0.0081, 0.0879], ["In", 0.2433, 0.2501, 0.0878], ["In", 0.9994, 0.4998, 0.0916], ["In", 0.249, 0.7556, 0.0895], ["In", 0.4946, 0.0045, 0.0893], ["In", 0.7387, 0.2592, 0.0887], ["In", 0.5064, 0.4927, 0.0916], ["In", 0.7413, 0.761, 0.0868], ["As", 0.1314, 0.3935, 0.0439], ["As", 0.3733, 0.128, 0.0404], ["As", 0.1271, 0.884, 0.0434], ["As", 0.3975, 0.6354, 0.0529], ["As", 0.6083, 0.3745, 0.037], ["As", 0.8695, 0.1442, 0.044], ["As", 0.5914, 0.8655, 0.041], ["As", 0.8767, 0.6268, 0.0481], ["In", 0.972, 0.3035, 0.0046], ["In", 0.2764, 0.9751, 0.9955], ["In", 0.0323, 0.7158, 0.0069], ["In", 0.2773, 0.5341, 0.0019], ["In", 0.4421, 0.2862, 0.9904], ["In", 0.7281, 0.0044, 0.0121], ["In", 0.523, 0.6877, 0.99], ["In", 0.7456, 0.5155, 0.0021], ["Ga", 0.853, 0.8653, 0.6317], ["Ga", 0.2588, 0.1217, 0.6417], ["O", 0.0538, 0.2625, 0.8474], ["Al", 0.0679, 0.9739, 0.8589], ["Al", 0.0196, 0.4173, 0.6923], ["Al", 0.2644, 0.504, 0.6806], ["Al", 0.0116, 0.4982, 0.8824], ["O", 0.2389, 0.5478, 0.6339], ["O", 0.0173, 0.5022, 0.6059], ["Al", 0.0491, 0.0173, 0.5909], ["Ga", 0.095, 0.3754, 0.8093], ["N", 0.5888, 0.9108, 0.6905], ["O", 0.9905, 0.9145, 0.6216], ["O", 0.6482, 0.785, 0.593], ["Al", 0.7825, 0.4034, 0.6003], ["Al", 0.0626, 0.6433, 0.7143], ["O", 0.3574, 0.0238, 0.886], ["O", 0.2065, 0.6342, 0.711], ["N", 0.2929, 0.2692, 0.8976], ["Ga", 0.8236, 0.0841, 0.5423], ["Ga", 0.5137, 0.3227, 0.7479], ["O", 0.7153, 0.1086, 0.7159], ["Al", 0.1393, 0.5809, 0.6022], ["N", 0.3723, 0.025, 0.6437], ["Al", 0.9049, 0.8142, 0.5168], ["Ga", 0.343, 0.3784, 0.8644], ["N", 0.5996, 0.3754, 0.7037], ["O", 0.2039, 0.9338, 0.8517], ["Al", 0.3473, 0.1411, 0.9171], ["Ga", 0.8999, 0.7964, 0.7527], ["O", 0.9944, 0.5074, 0.5057], ["O", 0.1886, 0.1497, 0.5229], ["O", 0.388, 0.8752, 0.4627], ["O", 0.5718, 0.8426, 0.7706], ["O", 0.8383, 0.9443, 0.9192], ["Al", 0.3084, 0.0299, 0.8366], ["O", 0.7809, 0.5453, 0.7119], ["Al", 0.7548, 0.6696, 0.6874], ["Al", 0.4003, 0.4224, 0.5209], ["Al", 0.054, 0.7504, 0.9052], ["O", 0.742, 0.4976, 0.9063], ["N", 0.3702, 0.2749, 0.7484], ["Al", 0.8808, 0.0222, 0.7973], ["O", 0.1914, 0.1825, 0.6876], ["O", 0.5347, 0.3872, 0.503], ["Al", 0.6161, 0.1755, 0.9233], ["Al", 0.8153, 0.3613, 0.9254], ["Al", 0.6019, 0.7511, 0.8588], ["N", 0.3889, 0.6365, 0.9539], ["Al", 0.31, 0.6505, 0.5396], ["Al", 0.3776, 0.3388, 0.6188], ["N", 0.4106, 0.5709, 0.5133], ["O", 0.2994, 0.3788, 0.9742], ["O", 0.8419, 0.1588, 0.7788], ["O", 0.4024, 0.9966, 0.8017], ["O", 0.9181, 0.9044, 0.4794], ["Ga", 0.8556, 0.0346, 0.7076], ["O", 0.5887, 0.8961, 0.849], ["Al", 0.2975, 0.8674, 0.8906], ["Ga", 0.5452, 0.4523, 0.5838], ["Al", 0.5437, 0.6377, 0.5231], ["O", 0.6765, 0.3088, 0.9244], ["O", 0.3081, 0.869, 0.9469], ["O", 0.5188, 0.3697, 0.6284], ["O", 0.4796, 0.8124, 0.6357], ["Ga", 0.3045, 0.7268, 0.8175], ["O", 0.6184, 0.6177, 0.479], ["O", 0.2457, 0.3753, 0.818], ["Al", 0.2657, 0.7246, 0.9512], ["N", 0.676, 0.6404, 0.9687], ["O", 0.5418, 0.4738, 0.7684], ["Ga", 0.2127, 0.6018, 0.8745], ["N", 0.895, 0.3715, 0.7259], ["O", 0.7812, 0.5156, 0.7949], ["N", 0.7206, 0.1818, 0.5105], ["O", 0.7083, 0.096, 0.9535], ["Al", 0.0832, 0.6191, 0.5159], ["O", 0.6219, 0.3986, 0.8442], ["Al", 0.7023, 0.6376, 0.9162], ["O", 0.389, 0.6972, 0.7733], ["Al", 0.0467, 0.147, 0.5111], ["Al", 0.8474, 0.8609, 0.8758], ["N", 0.84, 0.9439, 0.7524], ["N", 0.6197, 0.6551, 0.8148], ["O", 0.3012, 0.3261, 0.508], ["O", 0.2396, 0.1438, 0.8151], ["O", 0.9746, 0.0518, 0.9607], ["O", 0.4772, 0.1741, 0.9418], ["O", 0.6404, 0.0369, 0.7933], ["O", 0.0187, 0.738, 0.5331], ["Ga", 0.0334, 0.6358, 0.8069], ["Al", 0.5748, 0.2597, 0.8336], ["O", 0.9596, 0.1446, 0.7054], ["O", 0.3982, 0.7932, 0.7001], ["O", 0.5932, 0.5915, 0.573], ["O", 0.1358, 0.6322, 0.4681], ["O", 0.7878, 0.3944, 0.4933], ["N", 0.1702, 0.6531, 0.983], ["O", 0.0111, 0.7729, 0.7193], ["O", 0.9876, 0.6335, 0.8903], ["Al", 0.0242, 0.8081, 0.5827], ["Al", 0.624, 0.4188, 0.8966], ["O", 0.8759, 0.8369, 0.5696], ["O", 0.8001, 0.5439, 0.6093], ["O", 0.7704, 0.762, 0.5106], ["Al", 0.5374, 0.7041, 0.773], ["O", 0.1016, 0.1056, 0.6273], ["O", 0.7622, 0.7578, 0.7275], ["O", 0.1823, 0.5887, 0.5525], ["Ga", 0.6727, 0.0277, 0.8497], ["O", 0.6148, 0.2508, 0.782], ["N", 0.9096, 0.7315, 0.803], ["O", 0.6302, 0.6497, 0.6582], ["O", 0.6708, 0.377, 0.5699], ["O", 0.8672, 0.209, 0.9121], ["O", 0.2585, 0.7734, 0.5161], ["O", 0.8152, 0.9723, 0.8411], ["Ga", 0.7575, 0.3958, 0.699], ["N", 0.3992, 0.937, 0.5628], ["O", 0.85, 0.8924, 0.003], ["Ga", 0.4482, 0.9043, 0.5111], ["Al", 0.9346, 0.609, 0.6302], ["Al", 0.655, 0.0392, 0.6722], ["O", 0.0756, 0.2587, 0.9405], ["O", 0.9943, 0.557, 0.6779], ["O", 0.4962, 0.44, 0.9142], ["N", 0.2039, 0.739, 0.9013], ["O", 0.16, 0.4173, 0.7064], ["O", 0.3992, 0.417, 0.5735], ["Al", 0.3387, 0.6796, 0.7231], ["Al", 0.6091, 0.2916, 0.656], ["Al", 0.0575, 0.1818, 0.6683], ["N", 0.0719, 0.2629, 0.771], ["O", 0.8512, 0.3911, 0.9746], ["Al", 0.8422, 0.0849, 0.9341], ["Ga", 0.7823, 0.671, 0.8231], ["Ga", 0.6677, 0.3268, 0.5183], ["O", 0.9662, 0.2618, 0.4952], ["O", 0.0597, 0.0875, 0.8907], ["Ga", 0.682, 0.8862, 0.7354], ["N", 0.1799, 0.6468, 0.8212], ["O", 0.9947, 0.8576, 0.8738], ["Al", 0.4813, 0.8065, 0.5845], ["N", 0.6198, 0.1549, 0.8691], ["N", 0.7062, 0.9975, 0.5546], ["O", 0.5621, 0.6604, 0.7243], ["O", 0.5987, 0.1529, 0.6511], ["Ga", 0.7149, 0.8509, 0.5517], ["Al", 0.431, 0.9133, 0.6696], ["O", 0.3932, 0.55, 0.7043], ["O", 0.1399, 0.9034, 0.5734], ["Al", 0.9951, 0.2527, 0.8934], ["O", 0.7951, 0.987, 0.6599], ["Ga", 0.9194, 0.3847, 0.5208], ["O", 0.4333, 0.2855, 0.8303], ["O", 0.5287, 0.7808, 0.5322], ["O", 0.3518, 0.5342, 0.8713], ["O", 0.0161, 0.3158, 0.6524], ["N", 0.8294, 0.7193, 0.6435], ["O", 0.148, 0.473, 0.9005], ["Al", 0.0958, 0.1662, 0.8112], ["Al", 0.5389, 0.7526, 0.6792], ["Al", 0.4462, 0.5731, 0.9104], ["O", 0.0027, 0.5668, 0.7551], ["Al", 0.9413, 0.2406, 0.7484], ["O", 0.3259, 0.3686, 0.6658], ["Ga", 0.2427, 0.2565, 0.5547], ["O", 0.3472, 0.7335, 0.5803], ["Al", 0.6376, 0.5024, 0.8064], ["Al", 0.5283, 0.9429, 0.8031], ["O", 0.935, 0.3884, 0.8974], ["Al", 0.3192, 0.2615, 0.798], ["O", 0.1248, 0.3327, 0.5704], ["Al", 0.698, 0.1433, 0.7655], ["O", 0.5619, 0.6555, 0.8953], ["O", 0.8952, 0.3477, 0.5752], ["Al", 0.6992, 0.658, 0.6106], ["O", 0.2349, 0.0941, 0.9511], ["Ga", 0.208, 0.3504, 0.9311], ["Al", 0.8695, 0.5074, 0.7534], ["O", 0.386, 0.7959, 0.8544], ["Ga", 0.2656, 0.2978, 0.7102], ["O", 0.0072, 0.802, 0.9506], ["N", 0.7544, 0.7392, 0.876], ["Al", 0.9244, 0.9101, 0.9618], ["N", 0.9712, 0.0807, 0.5511], ["O", 0.7476, 0.3449, 0.6466], ["O", 0.0882, 0.1068, 0.4626], ["O", 0.0171, 0.4908, 0.8297], ["Al", 0.6094, 0.0865, 0.5287], ["Al", 0.0965, 0.1112, 0.9397], ["O", 0.0503, 0.6952, 0.6125], ["N", 0.3206, 0.2087, 0.6001], ["Al", 0.2718, 0.8545, 0.5605], ["Ga", 0.4218, 0.0781, 0.5906], ["Al", 0.0225, 0.3611, 0.6012], ["Al", 0.5318, 0.5175, 0.7172], ["O", 0.5417, 0.011, 0.4913], ["O", 0.0197, 0.0385, 0.8137], ["O", 0.5192, 0.1511, 0.56]]}, "definitions": "The barrier for holes is the channel's valence edge less the insulator's, and that for electrons is the insulator's conduction edge less the channel's. By our own rule, the glass's valence edge passes over one filled level for every 20 anions, which in oxides usually puts it 0.2 to 0.7 eV under the highest, and with nitrogen can put it further. Its conduction edge passes over up to as many empty levels that are spread over fewer than ten atoms.", "run_times": ["r²SCAN and HSE06 on the channel's crystal in our DFT code (8 atoms): 52 s on 16 vCPUs (AMD EPYC).", "melt, quench and vibrations of the glass with PET-MAD, 6 runs (125 atoms): 2,751 to 3,594 s each on 4 vCPUs (AMD EPYC).", "r²SCAN relaxation of the glass in our DFT code, 6 runs (125 atoms): 115 to 671 s each on 16 vCPUs (AMD EPYC, Intel Xeon).", "levels of the glass in our DFT code, once with HSE06 and twice with dielectric-dependent PBE0, 6 runs (125 atoms): 242 to 431 s each on 16 vCPUs (AMD EPYC, Intel Xeon).", "melt and quench of the insulator on the channel with PET-MAD, 10 runs (288 atoms): 669 to 1,565 s each on 16 vCPUs (AMD EPYC, Intel Xeon).", "r²SCAN relaxation of the stack in our DFT code, 10 runs (288 atoms): 308 to 745 s each on 16 vCPUs (AMD EPYC, Intel Xeon)."]}